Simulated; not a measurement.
{"formula": "MgZr(SO4)3", "space_group": "R3c", "property": "electric field gradients and quadrupole couplings", "method": {"name": "r²SCAN", "program": "dft", "known_error": "In our tests on 74 crystals, 83 quadrupole couplings of various elements lay typically 10% from the measured ones, and within 25% four times in five, though small ones can be far off."}, "notes": ["The gradients are for atoms at rest. Vzz is the tensor's principal value of largest size. A coupling is the size of eQVzz/h, for the isotope's tabulated quadrupole moment Q (Stone, IAEA, INDC(NDS)-0833, 2021). A site's number counts its element's sites in the structure's order.", "The remaining notes are on the crystal's structure and ground state.", "The gap in r²SCAN is typically 20 to 30% too narrow, by our tests."], "structure": {"cell": {"a": 8.748, "c": 22.494}, "sites": [["Mg", "6a", 0, 0, -0.001], ["Zr", "6a", 0, 0, 0.2116], ["S", "18b", 0.0112, 0.2922, 0.1026], ["O", "18b", 0.0264, 0.2077, 0.7625], ["O", "18b", 0.0325, 0.2071, 0.0507], ["O", "18b", 0.1548, 0.4639, 0.8232], ["O", "18b", 0.1613, 0.4651, 0.1124]], "relaxed_in": "r²SCAN", "starting_structure": "a calculated one from the Materials Project"}, "values": {"sites": {"Mg": {"Vzz_1e21_V_per_m2": 0.083, "asymmetry": 0.0, "Vzz_axis": "along c", "isotope": "25Mg", "quadrupole_coupling_size_MHz": 0.401, "highest_NQR_line_MHz": 0.12}, "Zr": {"Vzz_1e21_V_per_m2": 1.79, "asymmetry": 0.0, "isotope": "91Zr", "quadrupole_coupling_size_MHz": 7.62, "highest_NQR_line_MHz": 2.28}, "S": {"Vzz_1e21_V_per_m2": -3.87, "asymmetry": 0.36, "isotope": "33S", "quadrupole_coupling_size_MHz": 6.5, "highest_NQR_line_MHz": 3.32}, "O1": {"Vzz_1e21_V_per_m2": 14.2, "asymmetry": 0.07, "isotope": "17O", "quadrupole_coupling_size_MHz": 8.77, "highest_NQR_line_MHz": 2.63}, "O2": {"Vzz_1e21_V_per_m2": 13.6, "asymmetry": 0.08, "isotope": "17O", "quadrupole_coupling_size_MHz": 8.43, "highest_NQR_line_MHz": 2.53}, "O3": {"Vzz_1e21_V_per_m2": 14.3, "asymmetry": 0.05, "isotope": "17O", "quadrupole_coupling_size_MHz": 8.85, "highest_NQR_line_MHz": 2.65}, "O4": {"Vzz_1e21_V_per_m2": 13.6, "asymmetry": 0.07, "isotope": "17O", "quadrupole_coupling_size_MHz": 8.4, "highest_NQR_line_MHz": 2.52}}}, "ground_state": {"method": "r²SCAN", "program": "dft", "energy_above_hull_meV_per_atom": 0, "magnetic_order": "none"}, "run_times": {"this_property": ["r²SCAN single point with electric field gradients (34 atoms, 108 k-points): 11 s on 16 vCPUs (AMD EPYC)."]}}